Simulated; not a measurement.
{"formula": "CaO", "space_group": "Cmcm", "property": "refractive index and optical absorption", "method": {"name": "r²SCAN by independent particles, moved to HSE06's gap, without excitons, local fields, phonons or spin–orbit coupling", "program": "dft", "known_error": "In our tests on 54 crystals with direct gaps over 1.2 eV, it missed the refractive index measured below the gap by 3% on average, while Abbe numbers were about a quarter too high, and absorption near the edge was often only half the measured."}, "notes": ["The onsets rest on HSE06's gap, which is too narrow in such oxides, and leave out excitons, which lower a real edge and so take back some of that error: little of it in MgO, and more than all of it in cubic Li₂O.", "The remaining notes are on the crystal's structure and ground state.", "The gap in r²SCAN is typically 20 to 30% too narrow, by our tests."], "values": {"refractive_index_at_long_wavelengths": 1.8, "electronic_permittivity": 3.24, "refractive_index_at_589_nm": 1.83, "refractive_index_at_589_nm_by_polarisation": {"along a": 1.83, "along b": 1.84, "along c": 1.82}, "birefringence_at_long_wavelengths": 0.013, "birefringence_at_589_nm": 0.014, "abbe_number": 37, "onset_of_direct_absorption_at_1_per_μm_eV": 5.12, "onset_above_band_gap_eV": 0.21, "onset_of_direct_absorption_at_10_per_μm_eV": 5.61, "direct_absorption_at_589_nm_per_μm": 0, "efficiency_of_an_ideal_solar_cell_0.5_μm_thick_by_direct_absorption_percent": 0.0}, "measured": ["Measured on CaO (rocksalt, Fm-3m): electronic permittivity 3.33.", "Measured on CaO (Fm-3m): electronic permittivity 3.28 (square of refractive index, labelled sodium D line).", "Measured on CaO (Fm-3m): electronic permittivity 3.28 (square of refractive index).", "Measured on CaO (Fm-3m): refractive index 1.837 (at 600 nm).", "Measured on CaO (Fm-3m): refractive index 1.83 (at 589.3 nm, 293 K).", "Measured on CaO (cubic, Fm-3m): refractive index 1.837 (293 K).", "Measured on CaO (cubic, Fm-3m): refractive index 1.838 (at 589 nm, 298 K).", "Measured on CaO (NaCl type, Fm-3m): refractive index 1.84 (average over various wavelengths).", "Measured on CaO (phase not stated): refractive index 1.837 (at 589 nm, made by fusion)."], "structure": {"cell": {"a": 3.539, "b": 14.177, "c": 4.755}, "sites": [["Ca", "4c", 0, 0.0791, 0.25], ["Ca", "4c", 0, 0.3133, 0.25], ["O", "4c", 0, 0.6862, 0.25], ["O", "4c", 0, 0.9192, 0.25]], "relaxed_in": "r²SCAN", "starting_structure": "a calculated one from the Open Quantum Materials Database"}, "ground_state": {"method": "r²SCAN", "program": "dft", "energy_above_hull_meV_per_atom": 96, "magnetic_order": "none"}, "notes_on_the_results": {"notes": ["Every transition is moved up by 0.95 eV, which makes the least direct gap 4.91 eV, as in HSE06. That is also its band gap.", "The transition across r²SCAN's least direct gap, at Γ, is weak: its Kane energy 2|p|²/m is 0.95 eV, as a mean over polarisations (0.00 along a, 0.00 along b and 2.8 along c). The first transition at that point whose mean Kane energy is 1 eV or more lies 0.45 eV higher.", "Some polarisation reaches 1 per μm at 4.94 eV, and at 5.36 eV all of them do, a spread of 0.42 eV. By axis, it is first reached at 5.30 eV along a, 5.36 eV along b and 4.94 eV along c.", "Up to 12 eV, the mean ε₂, smoothed by 0.1 eV, has a peak of 5.7 at 11.3 eV.", "The remaining notes are on the crystal's structure and ground state.", "The crystal lies 96 meV per atom above another structure of this formula, a measured one (COD 9006712) in space group Fm-3m."]}, "run_times": {"this_property": ["HSE06 single point with band energies (8 atoms, 48 k-points, bands at 1 k-point): 8 s on 16 vCPUs (AMD EPYC).", "r²SCAN single point with independent-particle optics (8 atoms, 162 k-points, 78 bands, k·p interpolation between the k-points): 32 s on 4 vCPUs (Intel Xeon).", "r²SCAN single point with independent-particle optics (8 atoms, 162 k-points, 1 k-point for the optics, 35 empty bands): 10 s on 4 vCPUs (AMD EPYC).", "Together these used 4.9 vCPU-minutes."]}}